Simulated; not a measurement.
{"formula": "LaTiO3", "space_group": "Pnma", "property": "vacancy", "of": {"defect": "La vacancy", "charge": 0}, "method": {"name": "r²SCAN+U (U = 1.4 eV on Ti) supercell, relaxed in a fixed cell", "program": "dft"}, "notes": ["It is in an antiferromagnetic supercell of 80 atoms that repeats every 11.2 Å.", "In the compound the chemical potential of La is at most its element's, and wherever it is lower, the vacancy costs less by as much.", "Only the neutral defect was calculated, though in a crystal with a gap a charged one may cost less.", "The remaining notes are on the crystal's structure and ground state.", "r²SCAN+U can choose the wrong magnetic order, or give one to a crystal that really has none.", "A U can give moments to a compound with one d electron that really has none, as it does the metal SrVO₃, and VO₂, whose ions really pair."], "caution": "The crystal's structure or ground state is in some doubt; see the notes after the results.", "structure": {"cell": {"a": 5.637, "b": 7.963, "c": 5.621}, "sites": [["La", "4c", 0.0517, 0.25, 0.4922], ["Ti", "4a", 0, 0, 0], ["O", "4c", 0.4907, 0.25, 0.585], ["O", "8d", 0.1999, 0.5424, 0.7093]], "relaxed_in": "r²SCAN+U (U = 1.4 eV on Ti)", "starting_structure": "a measured one from the Crystallography Open Database"}, "values": {"formation_energy_with_its_atom_put_in_its_element_eV": 3.84, "element_as": "double hcp La (space group P6_3/mmc)", "change_of_net_moment_muB": 1.0}, "ground_state": {"method": "r²SCAN+U", "program": "dft", "energy_above_hull_meV_per_atom": 0, "magnetic_order": "antiferromagnetic"}, "notes_on_the_results": {"notes": ["Relaxing moves the nearest atoms: 8 O by 0.10 to 0.25 Å outwards.", "The crystal's gap in r²SCAN+U is 1.05 eV, and the vacancy leaves no level deep in it, and no free electrons or holes. Its empty levels lie down to about 0.2 eV under the conduction band.", "If La's charge in the crystal is +3, as was assumed, its vacancy leaves three holes. A U can hold them on single atoms, so relaxations were started with them on chosen atoms, and with none chosen. In the lowest, they go mainly to 1 Ti at 3.2 Å, 1 Ti at 3.4 Å and 1 Ti at 3.5 Å from the empty site. The moment within those atoms' spheres is 0.0 μB, against 0.6 in the crystal. Of the three starts, one ended in that state. The start on 1 Ti at 3.2 Å, 1 Ti at 3.4 Å and 1 Ti at 6.3 Å ended with them on 1 Ti at 3.2 Å, 1 Ti at 3.4 Å and 1 Ti at 6.3 Å, 0.02 eV higher. The start with none chosen ended with them on 1 Ti at 3.2 Å, 1 Ti at 3.4 Å and 1 Ti at 3.7 Å, at about the same energy. No start put a lone hole on a single anion. Other placements may be lower.", "A learned potential (PET-OMat) gave DFT its first guess, and found no other low minimum by pushing the atoms around this vacancy. Two further starting structures for DFT had a new bond between two of the vacancy's anions. Those gave no clearly lower form.", "The remaining notes are on the crystal's structure and ground state.", "The lowest calculated mixture of competing phases rests on the fitted energy of Ti, with which that metal's compounds are usually off by 0.1 eV for each of its atoms, and seldom by over 0.3. Alloys and other metal-rich compounds of Ti are left out in r²SCAN+U, and one of them might lower the mixture."]}, "run_times": {"this_property": ["The learned potential PET-OMat, relaxations of a supercell with a vacancy (79 atoms, 1 defect position): 65 s on 16 vCPUs (AMD EPYC).", "r²SCAN+U relaxation in a fixed cell, 12 runs (8 k-points, spin-polarised): from 2.3 min (80 atoms, 5 steps) to 13 min (79 atoms, 26 steps) on 16 vCPUs (AMD EPYC), summing to 1.7 h.", "r²SCAN+U single point (20 atoms, 32 k-points, spin-polarised): 11 s on 4 vCPUs (AMD EPYC).", "r²SCAN+U single point, 3 runs (spin-polarised): from 8 s (20 atoms, 64 k-points) to 4.3 min (79 atoms, 16 k-points) on 16 vCPUs, summing to 6.1 min.", "Together these used 29 vCPU-hours.", "Its runs, timed or not, include those on the perfect crystal, but not any shared ones behind its element's energy."]}}